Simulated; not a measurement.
{"formula": "IrCuAl2", "space_group": "Cmme", "property": "Raman spectrum", "method": {"name": "harmonic modes at Γ, from force constants by perturbation theory in r²SCAN", "program": "The DFT code, with our own scripts for the modes and their symmetries", "known_error": "In our tests on 8 metals, half of 23 measured Raman lines were met within 2.1%, but three were 13 to 15% off."}, "notes": ["The lines' areas aren't calculated.", "The k-points can move a metal's low modes far: in our tests a denser mesh raised one by half in one metal, and made a large imaginary one real in another.", "The values leave out spin–orbit coupling."], "caution": "Some of these results are doubtful; see the notes after them.", "structure": {"cell": {"a": 5.071, "b": 8.055, "c": 5.204}, "sites": [["Ir", "4g", 0, 0.25, 0.3195], ["Cu", "4a", 0.25, 0, 0], ["Al", "4b", 0.25, 0, 0.5], ["Al", "4g", 0, 0.25, 0.8279]], "relaxed_in": "r²SCAN", "starting_structure": "a calculated one from the Materials Project"}, "values": {"lines_allowed_by_symmetry": 12, "strongest_line_cm-1": null, "strongest_line_percent_of_area": null, "strongest_line_efficiency_1e-9_per_cm_per_sr": null, "total_efficiency_1e-9_per_cm_per_sr": null, "lines": [{"frequency_cm-1": 93, "symmetry": "B2g", "kinetic_energy_and_motion": "Ir 93%"}, {"frequency_cm-1": 120, "symmetry": "B1g", "kinetic_energy_and_motion": "Cu 78%, Al 22%"}, {"frequency_cm-1": 139, "symmetry": "B2g", "kinetic_energy_and_motion": "Cu 84%"}, {"frequency_cm-1": 141, "symmetry": "B3g", "kinetic_energy_and_motion": "Ir 99%"}, {"frequency_cm-1": 150, "symmetry": "Ag", "kinetic_energy_and_motion": "Ir 97%"}, {"frequency_cm-1": 200, "symmetry": "B3g", "kinetic_energy_and_motion": "Cu 78%, Al 22%"}, {"frequency_cm-1": 255, "symmetry": "B1g", "kinetic_energy_and_motion": "Al 78%, Cu 22%"}, {"frequency_cm-1": 295, "symmetry": "B2g", "kinetic_energy_and_motion": "Al 85%"}, {"frequency_cm-1": 296, "symmetry": "B3g", "kinetic_energy_and_motion": "Al 77%, Cu 22%"}, {"frequency_cm-1": 327, "symmetry": "Ag", "kinetic_energy_and_motion": "Al 97%"}, {"frequency_cm-1": 357, "symmetry": "B2g", "kinetic_energy_and_motion": "Al 94%"}, {"frequency_cm-1": 514, "symmetry": "B3g", "kinetic_energy_and_motion": "Al 100%"}], "optical_modes_by_where_symmetry_allows_them": {"Raman": "2Ag + 2B1g + 4B2g + 4B3g", "infrared": "3B1u + 3B2u + 3B3u"}}, "ground_state": {"method": "r²SCAN", "program": "dft", "energy_above_hull_meV_per_atom": 0, "magnetic_order": "none"}, "notes_on_the_results": {"notes": ["In r²SCAN the crystal has no gap, so any laser would be in resonance.", "A separate calculation of its harmonic spectrum, by frozen waves, found no imaginary mode at its own wavevectors."]}, "run_times": {"this_property": ["r²SCAN DFPT Γ-point phonons with their ground state (8 atoms, 864 k-points): 5.1 min on 16 vCPUs (AMD EPYC)."]}}